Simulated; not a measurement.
{"formula": "BN", "space_group": "P-6m2", "property": "electronic permittivity and Born charges", "method": {"name": "HSE06 perturbation theory, with the ions held, on the structure from r²SCAN+rVV10", "program": "dft", "known_error": "In our tests of HSE06 on 19 crystals without moments, the electronic permittivity was typically 2% from the measured one, and at worst 35% too low."}, "notes": ["The indices and the reflectance, at normal incidence, hold well below the gap and above the vibrations, and the polarisability is by Clausius and Mossotti's relation. A single permittivity is a mean over directions, and the single index and the reflectance follow from the mean electronic permittivity. The principal indices are listed lowest first, and the birefringence is their spread.", "Tensors have x along a and y in the plane of a and b, and a Born tensor is that of the atom at its site's listed position, with a row for each direction of the field. An element's sites are numbered in the structure's order.", "The structure's stability wasn't tested in HSE06.", "The remaining notes are on the crystal's structure and ground state.", "The gap in r²SCAN+rVV10 is typically 20 to 30% too narrow, by our tests."], "structure": {"cell": {"a": 2.5, "c": 6.508}, "sites": [["B", "1a", 0, 0, 0], ["B", "1d", "1/3", "2/3", 0.5], ["N", "1b", 0, 0, 0.5], ["N", "1e", "2/3", "1/3", 0]], "relaxed_in": "r²SCAN+rVV10", "starting_structure": "a calculated one from the Alexandria database"}, "values": {"electronic_permittivity": 3.8, "refractive_index": 1.95, "principal_refractive_indices": [1.616, 2.095, 2.095], "birefringence": 0.48, "reflectance_below_the_gap": 0.103, "electronic_polarisability_Å3_per_formula_unit": 2.03, "electronic_permittivity_tensor": [[4.39, 0, 0], [0, 4.39, 0], [0, 0, 2.61]], "born_charges_e": [{"site": "B1", "mean": 2.09, "tensor": [[2.71, 0, 0], [0, 2.71, 0], [0, 0, 0.84]]}, {"site": "B2", "mean": 2.05, "tensor": [[2.72, 0, 0], [0, 2.72, 0], [0, 0, 0.73]]}, {"site": "N1", "mean": -2.06, "tensor": [[-2.7, 0, 0], [0, -2.7, 0], [0, 0, -0.78]]}, {"site": "N2", "mean": -2.08, "tensor": [[-2.73, 0, 0], [0, -2.73, 0], [0, 0, -0.79]]}]}, "measured": ["Measured on BN (zincblende, F-43m): electronic permittivity 4.5.", "Measured on BN (cubic): electronic permittivity 4.5 (polycrystal, 298 K, hot-pressed compact of crystallites, infrared reflectivity oscillator analysis).", "Measured on BN (zincblende, F-43m): electronic permittivity 4.46 (300 K).", "Measured on BN (phase not stated): refractive index 2.1 (long-wavelength electronic limit).", "Measured on BN (cubic, F-43m): refractive index 2.097 (at 712.5 nm, 300 K).", "Measured on BN (zinc blende, F-43m): refractive index 2.1 (300 K, infrared).", "Measured on BN (hexagonal layered (hBN), P63/mmc): size of the birefringence 0.9 (single crystal, at 250 nm, optically negative, imaging spectroscopic ellipsometry)."], "ground_state": {"method": "r²SCAN+rVV10", "program": "dft", "energy_above_hull_meV_per_atom": 0, "magnetic_order": "none"}, "run_times": {"this_property": ["HSE06 single point (4 atoms, 108 k-points): 4 s on 16 vCPUs (AMD EPYC).", "HSE06 DFPT permittivity and Born charges with their ground state (4 atoms, 108 k-points, further k-points of its own for the field's response): 7 s on 16 vCPUs (AMD EPYC).", "Together these used 2.9 vCPU-minutes."]}}